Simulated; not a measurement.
{"material": "amorphous SiO₂/largely crystalline HfO₂ with an oxide layer of 75% Ge and 25% Mg", "family": "dipole layers between amorphous silica and largely crystalline hafnia", "design": {"dopant": "Mg", "codopant": "Ge", "share": 75}, "added_cations_1e14_per_cm2": {"Ge": 5.44, "Mg": 1.81}, "method": "Learned potentials made this structure. NEP89 quenched the two films, and PET-MAD relaxed them, and then, with every mass set to 25 u, melted the middle of the stack at 5000 K, held it at 3200 K for 4.5 ps, cooled it to 1400 K in 9 ps and then to 100 K, and relaxed it. r²SCAN at 500 eV (PAW, Γ point, dipole correction) then relaxed it for up to 12 steps, towards 0.12 eV/Å. Atoms tagged 0 stayed where the potentials put them, and those tagged 2 moved as one body. The undoped stacks' and crystalline oxides' values were calculated beforehand in the DFT code, with the same PAW files. A threshold shift is the vacuum step of a blank, which is the same stack with a layer of HfO₂, less this stack's.", "check_against_measurements": "This method missed its check: for six elements, differences between mean shifts were 0.32 V off, where 0.25 was allowed and predicting no change gives 0.44. That supports a large change's direction, and not its size. The other quantities are unchecked. No measured shift was compared for Ge.", "limits": "There is no silicon channel, gate metal or fixed charge, and the layer was put at the interface by hand. The potentials have no explicit long-range electrostatics. PET-MAD's energies favour large dipoles more than r²SCAN's do, so it probably exaggerates differences between layers. The slab's free faces can set its gap. The melt's height is fixed by an assumed volume for each oxide, which the added thickness mostly repeats.", "note": "This is one small glass. Its step scatters from glass to glass by 0.6 to 1.2 V, depending on the layer, so only the mean of many is a prediction. A state's shares are as the DFT code divides it among the atoms, and another division would give other shares.", "zero_of_the_shifts": "The blank only adds HfO₂ to HfO₂, which should shift nothing, yet its vacuum step lies 0.26 ± 0.05 V from that of the stack with no layer, for an unknown cause. So the zero of these shifts is unsure by about that much, and those from the blank were mostly more negative than the measured ones. This layer's mean shift is negative from the blank and positive from the stack with no layer, so the calculation doesn't show which way it moves a threshold.", "threshold_shift_of_all_cells_V": {"mean": -0.193, "standard_error": 0.07, "cells": 127, "mean_from_the_stack_with_no_layer": 0.063}, "r2SCAN": {"vacuum_step_hafnia_less_silica_eV": -0.863, "slab_gap_eV": 3.547, "highest_filled_state_shares": {"O": 0.96, "Si": 0.0, "Hf": 0.04, "Mg": 0.0, "Ge": 0.0}, "lowest_empty_state_shares": {"O": 0.6, "Si": 0.03, "Hf": 0.12, "Mg": 0.02, "Ge": 0.23}, "threshold_shift_V": -0.781, "largest_force_left_eV_per_angstrom": 0.102, "dopants": {"Ge": {"effective_coordination_number": 4.16, "oxygen_bond_angstrom": 1.778, "share_of_its_oxygens_on_Si": 0.35, "share_of_its_oxygens_on_Hf": 0.74}, "Mg": {"effective_coordination_number": 3.58, "oxygen_bond_angstrom": 1.987, "share_of_its_oxygens_on_Si": 0.12, "share_of_its_oxygens_on_Hf": 1.0}}, "Si_O_Si_bridges": 41, "oxygens_on_one_Si": 14, "O_O_bonds": 0}, "structure_from_the_learned_potentials": {"cell_angstrom": [10.5, 10.5, 28.0], "elements": "O Si Si O O Si Si O O Si O O Si O O O O O Si O O O O O O O O O Si O O Si O O O Si Si O O O Si O O O Si O O Si O O Si Si Si O Si O O O O Si O O Si Si Si O Si Si O O O O O O Hf O Hf Hf O O O O Hf Hf O Hf O O O O O O Hf Hf O O Hf Hf O O Hf O O Hf Hf O O O O Hf Hf O O Hf O O Hf O O O O O Hf O O Hf O Hf O Hf O O O O Hf O O O Hf O O O O Hf O O Mg O Ge Mg Ge O Ge Ge O O Ge O O O O O O O Ge O", "tags": "0111010000010110100011110101010100000000111101111010001110010101110110011122112221212211122212112211221222211112112111221212121112222212112211211111111111111111111111", "positions_angstrom": [[0.079, 10.281, 7.391], [5.943, 3.588, 13.696], [7.316, 6.284, 9.959], [1.195, 3.27, 9.487], [1.404, 2.57, 7.187], [6.279, 4.036, 8.575], [5.028, 10.358, 6.755], [2.867, 2.865, 5.077], [10.083, 4.404, 7.411], [9.795, 4.608, 5.799], [2.537, 8.238, 8.159], [6.613, 3.098, 9.848], [1.362, 2.436, 5.566], [3.952, 3.344, 16.649], [3.96, 9.408, 10.64], [9.0, 10.304, 5.232], [8.789, 6.933, 10.064], [5.268, 10.115, 8.334], [1.043, 3.939, 7.987], [8.203, 4.44, 5.448], [8.548, 9.439, 9.269], [6.091, 7.393, 10.083], [9.892, 4.096, 12.447], [1.746, 6.538, 9.946], [4.459, 1.349, 6.452], [9.074, 8.822, 11.848], [0.972, 0.906, 5.175], [5.37, 7.469, 12.808], [0.024, 10.211, 5.753], [1.687, 5.327, 12.321], [4.045, 9.175, 6.222], [1.241, 1.63, 9.897], [6.815, 3.069, 7.231], [0.403, 8.743, 5.232], [2.076, 5.134, 7.592], [9.358, 0.05, 8.443], [3.682, 5.298, 7.814], [0.218, 3.483, 5.039], [10.279, 6.094, 5.349], [7.656, 1.917, 5.112], [5.479, 6.622, 11.423], [1.0, 1.084, 14.701], [7.469, 4.139, 13.918], [1.128, 1.634, 11.554], [0.621, 7.326, 5.972], [4.861, 4.954, 9.008], [5.328, 3.305, 12.236], [4.212, 0.158, 9.643], [5.036, 1.269, 10.497], [2.228, 7.192, 5.762], [1.778, 8.401, 13.712], [4.264, 2.882, 5.923], [7.805, 0.562, 5.977], [8.265, 0.832, 7.522], [6.108, 2.294, 11.16], [2.668, 0.876, 9.414], [7.342, 5.29, 8.688], [6.435, 10.212, 5.973], [4.238, 3.925, 7.18], [2.451, 6.394, 11.409], [4.31, 6.599, 7.06], [2.466, 7.726, 12.402], [3.308, 7.849, 6.77], [0.821, 4.359, 13.259], [1.192, 7.679, 8.862], [10.292, 0.986, 9.458], [7.058, 3.302, 5.66], [9.293, 8.454, 10.318], [3.991, 6.029, 11.204], [5.545, 3.432, 5.043], [0.199, 7.421, 7.557], [6.219, 9.976, 12.287], [6.827, 8.8, 18.096], [9.356, 6.144, 16.776], [4.16, 3.836, 21.436], [0.278, 3.839, 22.91], [2.891, 9.032, 18.687], [4.454, 9.407, 12.569], [5.576, 5.591, 20.953], [3.046, 5.586, 21.148], [2.72, 0.335, 22.958], [6.069, 6.532, 16.029], [6.824, 2.086, 22.536], [2.692, 4.755, 18.184], [8.298, 5.587, 21.148], [6.825, 9.085, 22.536], [1.352, 10.487, 18.757], [0.969, 5.679, 18.325], [10.473, 5.088, 14.537], [7.97, 7.335, 22.96], [5.529, 3.839, 22.908], [5.573, 2.089, 20.95], [1.982, 2.636, 15.852], [1.575, 9.084, 22.537], [7.594, 9.008, 14.459], [4.095, 3.723, 19.3], [1.575, 5.585, 22.538], [4.162, 7.337, 21.437], [9.878, 9.749, 16.448], [4.112, 8.964, 17.1], [1.575, 2.086, 22.536], [0.279, 0.339, 22.909], [4.941, 4.642, 14.429], [9.412, 3.836, 21.436], [9.411, 7.338, 21.436], [0.278, 7.341, 22.912], [0.324, 2.09, 20.952], [5.957, 2.184, 14.639], [9.359, 0.448, 19.186], [9.362, 8.687, 13.747], [9.102, 5.663, 18.69], [3.047, 9.085, 21.148], [1.363, 8.12, 17.596], [0.153, 1.972, 18.839], [7.97, 0.335, 22.958], [7.187, 5.942, 18.611], [10.241, 9.236, 18.399], [3.187, 0.935, 16.4], [2.72, 7.333, 22.96], [3.046, 2.088, 21.147], [0.65, 7.626, 14.57], [8.297, 9.087, 21.148], [7.081, 0.44, 13.743], [2.721, 3.836, 22.961], [9.512, 7.537, 19.279], [9.41, 0.337, 21.435], [6.613, 3.947, 16.718], [5.829, 7.195, 18.005], [4.148, 0.196, 19.26], [4.16, 0.337, 21.435], [5.528, 0.341, 22.909], [0.326, 5.591, 20.953], [8.297, 2.088, 21.146], [5.528, 7.34, 22.911], [0.698, 6.348, 16.379], [0.325, 9.09, 20.952], [0.365, 8.604, 9.896], [6.784, 5.58, 11.399], [6.825, 5.585, 22.537], [5.575, 9.09, 20.953], [1.999, 2.721, 18.169], [4.087, 7.519, 19.292], [7.971, 3.835, 22.96], [4.037, 2.014, 18.302], [0.87, 9.599, 13.084], [5.269, 10.097, 14.658], [6.634, 7.319, 14.361], [4.14, 5.82, 17.305], [8.887, 5.057, 13.559], [6.172, 10.225, 19.086], [5.19, 4.922, 16.162], [1.837, 4.661, 16.242], [9.797, 0.786, 15.592], [1.553, 0.806, 13.01], [0.056, 2.033, 16.697], [7.258, 1.746, 12.16], [6.654, 2.259, 16.351], [5.905, 1.386, 17.669], [8.458, 6.726, 13.652], [1.785, 3.253, 13.902], [8.043, 1.354, 15.84], [9.573, 3.667, 19.193], [3.244, 0.507, 13.051], [3.042, 8.833, 14.602], [3.921, 9.985, 15.71], [9.205, 0.317, 13.934]]}, "structure_after_r2SCAN": {"cell_angstrom": [10.5, 10.5, 28.0], "elements": "O Si Si O O Si Si O O Si O O Si O O O O O Si O O O O O O O O O Si O O Si O O O Si Si O O O Si O O O Si O O Si O O Si Si Si O Si O O O O Si O O Si Si Si O Si Si O O O O O O Hf O Hf Hf O O O O Hf Hf O Hf O O O O O O Hf Hf O O Hf Hf O O Hf O O Hf Hf O O O O Hf Hf O O Hf O O Hf O O O O O Hf O O Hf O Hf O Hf O O O O Hf O O O Hf O O O O Hf O O Mg O Ge Mg Ge O Ge Ge O O Ge O O O O O O O Ge O", "tags": "0111010000010110100011110101010100000000111101111010001110010101110110011122112221212211122212112211221222211112112111221212121112222212112211211111111111111111111111", "positions_angstrom": [[0.079, 10.281, 7.391], [5.826, 3.626, 13.506], [7.3, 6.309, 9.864], [1.184, 3.284, 9.476], [1.404, 2.57, 7.187], [6.263, 4.063, 8.52], [5.028, 10.358, 6.755], [2.867, 2.865, 5.077], [10.083, 4.404, 7.411], [9.795, 4.608, 5.799], [2.537, 8.238, 8.159], [6.616, 3.113, 9.76], [1.362, 2.436, 5.566], [3.828, 3.368, 16.41], [3.874, 9.429, 10.556], [9.0, 10.304, 5.232], [8.782, 6.923, 10.013], [5.268, 10.115, 8.334], [1.043, 3.939, 7.987], [8.203, 4.44, 5.448], [8.55, 9.4, 9.198], [6.064, 7.407, 9.966], [9.751, 4.211, 12.161], [1.704, 6.485, 9.865], [4.459, 1.349, 6.452], [9.012, 8.858, 11.771], [0.972, 0.906, 5.175], [5.315, 7.508, 12.66], [0.024, 10.211, 5.753], [1.646, 5.292, 12.22], [4.045, 9.175, 6.222], [1.219, 1.636, 9.828], [6.815, 3.069, 7.231], [0.403, 8.743, 5.232], [2.076, 5.134, 7.592], [9.358, 0.05, 8.443], [3.682, 5.298, 7.814], [0.218, 3.483, 5.039], [10.279, 6.094, 5.349], [7.656, 1.917, 5.112], [5.436, 6.637, 11.297], [0.953, 1.005, 14.592], [7.351, 4.182, 13.737], [1.097, 1.647, 11.462], [0.621, 7.326, 5.972], [4.852, 4.965, 8.996], [5.228, 3.338, 12.049], [4.157, 0.172, 9.57], [4.956, 1.315, 10.38], [2.228, 7.192, 5.762], [1.712, 8.409, 13.53], [4.264, 2.882, 5.923], [7.805, 0.562, 5.977], [8.265, 0.832, 7.522], [6.041, 2.32, 11.032], [2.619, 0.878, 9.308], [7.317, 5.326, 8.587], [6.435, 10.212, 5.973], [4.238, 3.925, 7.18], [2.417, 6.35, 11.319], [4.31, 6.599, 7.06], [2.394, 7.71, 12.241], [3.308, 7.849, 6.77], [0.655, 4.34, 13.043], [1.186, 7.679, 8.847], [10.255, 1.005, 9.436], [7.058, 3.302, 5.66], [9.283, 8.443, 10.273], [3.96, 6.014, 11.109], [5.545, 3.432, 5.043], [0.199, 7.421, 7.557], [6.146, 10.02, 12.121], [6.659, 8.847, 17.816], [9.15, 6.167, 16.468], [3.909, 3.875, 21.098], [0.027, 3.878, 22.573], [2.661, 9.071, 18.394], [4.403, 9.435, 12.463], [5.324, 5.63, 20.615], [2.795, 5.625, 20.81], [2.469, 0.374, 22.621], [5.918, 6.58, 15.783], [6.573, 2.124, 22.199], [2.523, 4.816, 17.917], [8.046, 5.625, 20.81], [6.574, 9.123, 22.199], [1.12, 10.535, 18.441], [0.767, 5.684, 18.04], [10.307, 5.051, 14.324], [7.718, 7.373, 22.622], [5.278, 3.878, 22.57], [5.322, 2.128, 20.613], [1.866, 2.65, 15.651], [1.324, 9.122, 22.2], [7.529, 9.079, 14.311], [3.928, 3.816, 19.011], [1.324, 5.624, 22.201], [3.91, 7.375, 21.1], [9.722, 9.755, 16.116], [3.962, 8.975, 16.866], [1.323, 2.124, 22.198], [0.028, 0.378, 22.572], [4.803, 4.671, 14.205], [9.161, 3.875, 21.098], [9.16, 7.376, 21.099], [0.027, 7.379, 22.575], [0.073, 2.129, 20.615], [5.833, 2.221, 14.436], [9.137, 0.486, 18.85], [9.312, 8.753, 13.674], [8.845, 5.685, 18.368], [2.796, 9.124, 20.81], [1.142, 8.141, 17.332], [-0.045, 2.009, 18.534], [7.719, 0.374, 22.621], [6.943, 5.996, 18.315], [10.019, 9.254, 18.103], [3.085, 0.964, 16.204], [2.468, 7.372, 22.623], [2.795, 2.126, 20.809], [0.59, 7.619, 14.375], [8.045, 9.125, 20.81], [7.006, 0.493, 13.578], [2.47, 3.874, 22.624], [9.274, 7.559, 18.955], [9.159, 0.376, 21.097], [6.479, 4.0, 16.494], [5.606, 7.279, 17.723], [3.931, 0.229, 18.95], [3.909, 0.376, 21.098], [5.277, 0.379, 22.571], [0.075, 5.629, 20.616], [8.046, 2.126, 20.809], [5.277, 7.378, 22.574], [0.509, 6.319, 16.121], [0.074, 9.128, 20.614], [0.368, 8.593, 9.894], [6.753, 5.604, 11.296], [6.574, 5.624, 22.2], [5.324, 9.128, 20.616], [1.838, 2.76, 17.908], [3.825, 7.533, 18.981], [7.72, 3.874, 22.623], [3.904, 2.078, 18.075], [0.83, 9.618, 12.906], [5.215, 10.128, 14.507], [6.583, 7.402, 14.194], [3.946, 5.871, 16.995], [8.744, 5.115, 13.328], [5.98, 10.268, 18.792], [5.053, 4.967, 15.928], [1.707, 4.677, 15.97], [9.682, 0.848, 15.35], [1.518, 0.824, 12.906], [-0.125, 2.133, 16.417], [7.195, 1.795, 12.023], [6.527, 2.311, 16.137], [5.763, 1.427, 17.436], [8.382, 6.793, 13.486], [1.545, 3.171, 13.68], [7.919, 1.409, 15.619], [9.334, 3.692, 18.867], [3.214, 0.564, 12.958], [2.997, 8.847, 14.387], [3.823, 10.033, 15.5], [9.126, 0.412, 13.693]]}, "run_times": ["melt and quench of 2 cells with the learned potential PET-MAD, 64 runs (166 atoms): 1,960 to 6,501 s each on 4 vCPUs (AMD EPYC, Intel Xeon).", "r²SCAN relaxation, 128 runs (166 atoms): 92 to 930 s each on 16 vCPUs (AMD EPYC, Intel Xeon).", "HSE06 single point, 4 runs (166 atoms): 463 to 975 s each on 16 vCPUs (AMD EPYC, Intel Xeon)."]}